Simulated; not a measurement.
{"formula": "In2Te2Se", "space_group": "Cc", "property": "point defect", "of": {"defect": "Te on In's site", "site": ["In", "4a", 0.046, 0.2575, 0.5094]}, "method": {"name": "r²SCAN+rVV10 supercell at one k-point, searched from several starting structures in PBEsol, corrected for its size, and set against HSE06's band edges", "program": "VASP 6.6.1, with our DFT code for the band edges and the permittivity, and pydefect 0.10.1 for the correction", "known_error": "This sort of defect wasn't checked systematically, but donors' levels deeper than 0.1 eV were 0.4 eV from measured ones on average, and anion vacancies' 0.6 eV, and localised holes were up to 0.8 eV too deep; formation energies were 0.5 eV off for Schottky and Frenkel pairs, nearly all in halides, and a like calculation of neutral oxygen vacancies was 0.8 eV off."}, "notes": ["Charges from +3 to −3 were calculated, in a supercell of 50 atoms whose images lie 12.2 Å apart. There, at one mean-value k-point, away from Γ, VASP relaxed 29 defect structures with PBEsol, and then, with r²SCAN+rVV10, the best at each charge that the defect held. A relaxation stops, often at its first step in the second functional, once it is predicted to gain under 4 meV more in the first or 8 meV in the second, and that gain is counted. One that runs out of steps may have up to 50 meV left. The size correction (after Kumagai and Oba) uses a static permittivity of 10.8 to 15.1 by axis. Of two sites it is on the one that is lowest at a charge of +3, by 0.17 eV in PBEsol. Its other charges were started only there, and on another site its levels may differ.", "The remaining notes are on the crystal's structure and ground state.", "The gap in r²SCAN+rVV10 is typically 20 to 30% too narrow, by our tests.", "With spin–orbit coupling a gap in r²SCAN+rVV10 is usually too narrow, so it needn't be nearer the real one than the gap without."], "caution": "Some of these results are doubtful; see the notes after them.", "values": {"host_band_gap_eV": 1.69, "stable_charges": [2, 1, 0, -1, -2, -3], "transition_levels": [{"charges": "+2/+1", "above_valence_band_eV": 0.04, "below_conduction_band_eV": 1.65}, {"charges": "+1/0", "above_valence_band_eV": null, "below_conduction_band_eV": null}, {"charges": "0/-1", "above_valence_band_eV": 0.86, "below_conduction_band_eV": 0.83, "kind": "hole localised at the defect"}, {"charges": "-1/-2", "above_valence_band_eV": 1.58, "below_conduction_band_eV": 0.1}, {"charges": "-2/-3", "above_valence_band_eV": 1.66, "below_conduction_band_eV": 0.03}], "formation_energy_with_fermi_level_at_valence_band_top_eV": {"+2": 0.76, "+1": 0.8, "0": 1.4, "-1": 2.26, "-2": 3.84, "-3": 5.5}, "formation_energy_with_fermi_level_in_mid_gap_eV": 1.4, "growth_for_these_energies": {"favours_the_defect": "most", "chemical_potentials_from_elements_at_0_K_eV": {"Te": -0.01, "In": -1.03}, "in_equilibrium_with": ["the phases into which the crystal would decompose, in its place", "solid In₂Te₃ from our own calculations", "solid In₂Te₅ from the Materials Project"]}, "opposite_growth": {"chemical_potentials_from_elements_at_0_K_eV": {"Te": -0.28, "In": -0.64}, "in_equilibrium_with": ["the phases into which the crystal would decompose, in its place", "solid In₂Te₃ from our own calculations", "solid In₇Te₁₀ from the Materials Project"], "adds_to_formation_energy_eV": 0.66}, "unpaired_electrons": {"+2": 1, "+1": 0, "0": 1, "-1": 0, "-2": 1, "-3": 0}, "capture_of_a_carrier": {"charge_before": 0, "captures": "electron", "zero_phonon_line_eV": 0.83, "relaxation_energy_eV": 0.39, "mean_phonon_energy_meV": 15, "huang_rhys_factor": 26.0, "classical_barrier_to_nonradiative_capture_eV": 0.12, "emission_peak_if_radiative_eV": 0.44, "emission_width_at_300_K_eV": 0.34}}, "structure": {"cell": {"a": 7.445, "b": 12.829, "c": 7.536, "beta": 109.44}, "sites": [["In", "4a", 0, 0.0895, 0], ["In", "4a", 0.046, 0.2575, 0.5094], ["Te", "4a", 0.1494, 0.2773, 0.9034], ["Te", "4a", 0.1939, 0.076, 0.3937], ["Se", "4a", 0.1397, 0.4185, 0.3629]], "relaxed_in": "r²SCAN+rVV10", "starting_structure": "a calculated one, made by putting other elements into a structure from the Materials Project or the Crystallography Open Database and relaxing it with the learned potential PET-OMat"}, "ground_state": {"method": "r²SCAN+rVV10", "program": "our DFT code", "energy_above_hull_meV_per_atom": 11, "magnetic_order": "none"}, "notes_on_the_results": {"notes": ["Aligned by the mean electrostatic potential, HSE06's valence-band top lies 0.24 eV below r²SCAN+rVV10's, and its conduction-band bottom 0.16 eV above r²SCAN+rVV10's, whose gap is 1.28 eV with the supercell's settings. These values leave out spin–orbit coupling, which narrows the ground state's gap by 0.17 eV. Unless it is said below, a deep level stays put while those edges move, so its depth changes by that edge's shift.", "The level (+1/0) isn't settled, since if the localised hole comes out too deep, it comes out too near the valence band. The crossing (+1/−1) doesn't depend on that, and lies 0.73 eV above the valence-band top. At the level (0/−1) the hole is localised on a pair of Te that were 3.80 Å apart. Its energy is taken from the orbital that it empties, in the distorted cell with that orbital filled, since r²SCAN would spread it out, and moves with the valence-band top from r²SCAN to HSE06.", "At a charge of +2, with one unpaired electron and 67% of the atoms' spin on two Te and two Se, it has 1 Se at 2.56 Å and 3 Te at 2.98 to 3.16 Å, where In had 1 Se at 2.55 Å and 3 Te at 2.83 Å, and one Se and one Te have formed a bond of 2.87 Å. At a charge of +1, it has 1 Se at 2.60 Å and 3 Te at 3.05 to 3.10 Å, where In had 1 Se at 2.55 Å and 3 Te at 2.83 Å. At a charge of −1, it has 1 Se at 2.59 Å and 2 Te at 2.94 to 3.16 Å, where In had 1 Se at 2.55 Å and 3 Te at 2.83 Å (of which 1 Te is now 3.80 Å away), and lies 0.9 Å off the site. At a charge of −2, with one unpaired electron and 73% of the atoms' spin on two Te, it has 1 Se at 2.61 Å and 2 Te at 3.20 to 3.30 Å, where In had 1 Se at 2.55 Å and 3 Te at 2.83 Å (of which 1 Te is now 3.63 Å away), and lies 1.5 Å off the site, and one Se atom has moved 1.2 Å away from the defect's site. At a charge of −3, it has 1 Se at 2.63 Å and 1 Te at 3.20 Å, where In had 1 Se at 2.55 Å and 3 Te at 2.83 Å (of which 2 Te are now 3.58 to 3.74 Å away), and lies 1.7 Å off the site, and one Se atom has moved 1.2 Å away from the defect's site. At a charge of 0 the defect has the localised hole. It is shared by two Te, which close from 3.80 to 3.41 Å and hold 37% and 35% of its orbital.", "These energies put the crystal 11 meV per atom above its competing phases of other formulas, which is within the functional's error, so it is taken as level with them, which narrows the chemical potentials' range or fixes them.", "At a charge of 0 the defect can capture an electron from the conduction-band bottom, which frees 0.83 eV. The atoms then move, by 6.3 amu^½ Å in mass-weighted distance, and give 0.39 eV to phonons, so the emission peaks at 0.44 eV. Of that relaxation, 0.06 eV is the correction for the cell's size, mostly for the ions' polarisation beyond it. The motion and its forces are only those within the cell. By the forces that set off that motion, the phonons' mean energy is 15 meV, and so the Huang–Rhys factor is 26. That makes the band 0.18 eV wide at half its height in the cold, and 0.34 eV at 300 K. The two states' parabolas cross 0.12 eV up, which is the classical barrier to capture without light. Any error in HSE06's gap passes into these energies. Stiff modes rule the phonons' mean energy, so the Huang–Rhys factor is a lower bound. In our tests in GaN, this method's emission peaks were 0.15 to 0.9 eV too low.", "That near the valence-band top, and at so high a charge, (+2/+1) may not lie in the gap at all, given the error of the correction for the cell's size. That near the conduction-band bottom, and at so high a charge, (−1/−2) and (−2/−3) may not lie in the gap at all, given the error of the correction for the cell's size.", "These numbers aren't settled, and are only for information. With the Fermi level at the valence-band top, the formation energy came out at 0.89 eV at a charge of +3. Counted from the valence-band top, the runs put the level (+1/0) at 0.60 eV.", "The level (+2/+1) lies inside r²SCAN's own valence band, and would leave the gap if it moved with that edge to HSE06's. The level (−1/−2) lies inside r²SCAN's own conduction band, and would leave the gap if it moved with that edge to HSE06's. The level (−2/−3) lies inside r²SCAN's own conduction band, and would leave the gap if it moved with that edge to HSE06's. The charges 0 and −2 are stable by 0.13 eV at most, which is within this method's error, so they may not all be stable. Only the nearest neighbours are listed, so longer bonds may be left out."]}, "run_times": {"this_property": ["Our DFT code, r²SCAN single point, 2 runs (10 atoms): 18 s (3×3×3 k-mesh) and 29 s (5×5×5 k-mesh) on 4 vCPUs.", "Our DFT code, r²SCAN single point with band energies, 3 runs (10 atoms): from 8 s (3×3×3 k-mesh, bands at 5 k-points) to 52 s (3×3×3 k-mesh, bands at 76 k-points) on 4 vCPUs, summing to 79 s.", "Our DFT code, HSE06 single point with band energies (10 atoms, 60 k-points, bands at 3 k-points): 2.7 min on 32 vCPUs (Intel Xeon).", "Our DFT code, r²SCAN DFPT Γ-point phonons, permittivity and Born charges with their ground state (10 atoms, 84 k-points, 135-point k-mesh for the density and further k-points of its own for the field's response): 7.0 min on 4 vCPUs (AMD EPYC).", "pydefect, finite-size charge corrections, 35 runs: 2 to 3 s each on 4 vCPUs, summing to 84 s.", "Its runs, timed or not, include those on the perfect crystal, and any on an element, but not those behind its hull of competing phases."]}}